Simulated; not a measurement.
{"series": "Guests put into the same voids of amorphous TiB₂, in which only the guest changes", "guest": "Sn", "host": "amorphous TiB₂", "what": "One extra Sn atom, put in turn into each cell's roomiest void and the roomiest that lies 4.5 Å or more from that, and the lowest way that was found out of the place in which it comes to rest. That can be the site of a host atom, which it has pushed away. These are single hops, often uphill or with neighbours moving too, and not a path across the film.", "method": "Plane-wave PAW DFT in our DFT code, in neutral cells at the host's own lattice, with a Gaussian smearing of 0.1 eV and no vibrational terms. r²SCAN relaxed the atoms to about 0.025 eV/Å, and ran climbing-image elastic bands to 0.06, at the one k-point (¼, ¼, ¼) and without the program's default test that a top has only one unstable direction. Its energies are single points with a search for lower electronic states, on a shifted 2×2×2 mesh, with a smooth cutoff centred on 510 eV, and are extrapolated to no smearing. PBEsol and RPBE have the same structures, scaled to the host's volume in that functional, with no relaxation or search of their own, so a very low barrier can come out negative. They start from r²SCAN's state, or for a foreign guest from V to Ni afresh, with a moment on it.", "search": "The learned potential PET-MAD-S 1.6 let the guest fall, up to six times, to any lower state that it found within 2 Å or behind a barrier under 0.3 eV. It then pulled it in up to 16 directions until it rested in a well 2 Å or more away, and relaxed up to six of those paths. r²SCAN ran up to four of the lowest. From r²SCAN's start, another learned potential then made bands to up to 32 points around the guest, and r²SCAN ran up to three of the lowest. Where r²SCAN met a lower start, both searches proposed again from there, for up to six rounds in all. r²SCAN's lowest band from the last start that moves the guest 1.8 Å or more is given, with any that ends in a well preferred.", "definitions": "The solution energy is the cell's with the guest, less the host's and that of an atom of the guest's element. Where the host relaxed to a lower state once the guest was taken out, that state is the reference (host_settled_by_eV). The barrier is the path's top over its start, and the top over the element is the sum of those two. Any settling of the glass along the path counts in its top and end. Where the guest's resting place includes the chief moves of a still lower state, which the same cell reached once a guest was taken out in another run, that one is the reference (host_settled_in_another_run_by_eV). An element's reference is its crystal, relaxed in each functional: white (β) Sn. A rate is (kT/h) exp(−barrier/kT), with that prefactor assumed, for a guest that is already at the start. It ignores the hop back, and so is no rate of diffusion. Neighbours lie within 0.45 Å of the sum of the two covalent radii. Charges and volumes are Bader's, and are null where the program warned of unstable basins at or beside the guest, and for Be, whose charges proved erratic. Moments are Hirshfeld's, and in a host that is otherwise no magnet a small one on the cell alone may be an artefact. atoms_near lists those within 3.6 Å of the guest, by their x, y and z from it in Å. band is at the one k-point, and gives each image's distance of the guest from its start in Å, and its energy in eV. Of the other bands, an unfinished one was usually stopped as too high, so its top is no saddle, and one to no well ends under 0.05 eV below its top. band's_warnings are the program's own codes. estimated_change_at_a_relaxed_volume_eV comes from the pressures and the bulk modulus, and isn't included in any value.", "lab_check": "This missed its check. It rests on three loose measurements of Cu's activation energy, with a mark of 25% on average. The last probably includes the energy of solution, and our mean top over the element is 58% under it. We found no value that we could use for amorphous Ta–N, Ta–Si–N, Ti–Si–N, W–N or a carbide. In 32 scored cases in metallic glasses the same barrier was on average 53% off, and too low in all. So these single hops' barriers and rates shouldn't be taken for those of long-range diffusion. No solution energy was checked.", "known_errors": "Sites differ, so in nitrides and carbides a case's mean solution energy has a standard error of about 0.24 eV (34% of its typical size), and its mean barrier one of 0.23 eV (18%). In other hosts those are 0.16 eV (26%) and 0.18 eV (16%). A missed path leaves a barrier too high, and a missed site leaves a solution energy too high and usually its barrier too low. A settling of the glass that no run exposed counts as binding, and leaves a solution energy too low. The later rounds of the search lowered the first round's top by over 0.1 eV in 161 of 791 voids. In 5% of hops the motion across the top is chiefly the host's, so the barrier of the guest's own step may differ. In 15 cases, a search twice as hard from another seed moved 90 solution energies by a mean of 0.24 eV (31% of their mean size): 22 down and 14 up by over 0.1 eV, and at worst by 2.0. It moved 88 barriers by a mean of 0.29 eV (22% of their mean size): 22 down and 24 up by over 0.1 eV, and at worst by 2.5. It moved those 15 cases' mean barriers by a mean of 0.16 eV (12% of their mean size). Going from the one k-point to the mesh moved 1309 barriers of voids and vacancies by a mean of 0.05 eV (5% of their mean size), and a 3×3×3 mesh then moved 16 voids' barriers by a mean of 0.02 eV (1% of their mean size). VASP's r²SCAN, on the same structures, differed from 23 barriers by a mean of 0.005 eV (0.5% of their mean size). The test of a top's order left 13 voids' barriers unchanged, 12 of them in metallic glasses. Three more, in trial cells of nitrides, gave no comparison, as the repeat found a lower start. No larger cell was tried.", "the_host": {"cells": "3 periodic cells with no surface, chosen from four or five for a low energy and no strong Bragg peak, though so small a cell can be partly ordered or demixed. Learned potentials quenched them from the melt (NEP89, under 1 GPa, at about 100 and 500 K/ps). The learned PET-MAD-S 1.6 annealed each briefly and kept whichever of 450 or more local disturbances, swaps of unlike atoms among them, lowered it, and r²SCAN relaxed it to about zero stress. Such a glass can still settle further, and a deposited film can be more porous, less pure or crystalline.", "atoms_in_a_cell": {"B": 80, "Ti": 40}, "in_r²SCAN_without_spin": {"density_g_cm3": 4.17, "one_cell's_rough_bulk_modulus_GPa": 210, "states_at_the_Fermi_level_per_eV_and_atom": 0.28, "mean_Bader_charges_e": {"B": -0.72, "Ti": 1.43}}}, "over_the_voids": {"barrier_eV": {"count": 6, "mean": {"r²SCAN": 3.11, "PBEsol": 3.12, "RPBE": 2.98}, "r²SCAN's_range": [2.2, 4.07], "r²SCAN's_standard_error": 0.3, "methods'_agreement_beyond_0.05_eV": {"on_each_member's_sign": {"agree": 6, "disagree": 0}, "on_each_pair's_order": {"agree": 13, "disagree": 1, "too_close_to_tell": 1}}}}, "voids": [{"cell": 1, "took_the_site_of_a_host_atom": "B", "barrier_eV": {"r²SCAN": 4.07, "PBEsol": 4.27, "RPBE": 3.99}, "end_over_start_eV": {"r²SCAN": -1.48, "PBEsol": -1.34, "RPBE": -1.31}, "log10_of_the_hop's_rate_per_s": {"100 °C": {"r²SCAN": -42.0, "PBEsol": -44.8, "RPBE": -41.0, "spread": 3.8}, "400 °C": {"r²SCAN": -17.3, "PBEsol": -18.8, "RPBE": -16.7, "spread": 2.1}}, "in_r²SCAN": {"start's_distance_from_the_void_Å": 1.4, "at_the_start": {"neighbours": {"B": {"count": 3, "shortest_Å": 2.46, "mean_Å": 2.52}, "Ti": {"count": 6, "shortest_Å": 2.74, "mean_Å": 3.03}}, "charge_e": 0.55, "volume_Å³": 17.4, "moment_μB": 0.0, "atoms_near": "B -1.58 1.88 -0.24; B 2.14 -1.04 0.75; B 0.03 -1.25 -2.29; B 1.49 1.10 1.94; B -1.02 -2.28 -1.13; Ti -0.54 -0.18 2.68; B -2.34 -0.83 1.19; B -0.42 0.43 -2.70; B -1.82 1.11 -1.81; B 1.78 2.14 0.43; Ti 1.25 -2.51 -0.77; Ti 0.10 2.47 -1.54; Ti 1.93 0.23 -2.18; B -2.49 -1.59 -0.37; B 1.78 -0.56 2.40; B -2.20 1.78 1.38; Ti -1.33 -2.86 1.10; Ti 0.01 2.88 1.70; B 3.27 -1.05 -0.52; Ti -3.49 0.53 -0.25"}, "host_atoms_displaced_over_1_Å_at_the_start": {"B": 5, "Ti": 1}, "estimated_change_at_a_relaxed_volume_eV": {"barrier": -0.29}, "at_the_top": {"neighbours": {"B": {"count": 4, "shortest_Å": 2.11, "mean_Å": 2.29}, "Ti": {"count": 5, "shortest_Å": 2.47, "mean_Å": 2.77}}, "charge_e": 0.22, "volume_Å³": 17.2, "moment_μB": 0.0, "atoms_near": "B 1.63 -0.47 1.26; B 1.91 -1.26 -0.29; B 0.78 -1.27 -1.80; B 0.23 0.29 -2.37; Ti -2.13 -1.18 -0.40; Ti -1.36 2.08 -0.53; Ti -0.09 0.91 2.63; Ti 1.73 2.20 0.26; B 0.77 1.92 -1.96; B -2.70 0.66 0.86; B -0.57 -2.49 1.65; B 3.06 0.02 0.48; B -2.04 -0.06 2.37; B 1.09 -1.18 2.70; Ti 2.57 0.24 -1.96; B 0.12 2.94 1.57; Ti 0.62 -3.50 -0.01"}, "moving_most_across_the_top": "Ti, 2.5 Å from the guest", "at_the_end": {"neighbours": {"B": {"count": 6, "shortest_Å": 2.31, "mean_Å": 2.53}, "Ti": {"count": 4, "shortest_Å": 2.79, "mean_Å": 2.91}}, "charge_e": 0.57, "volume_Å³": 17.9, "moment_μB": 0.0}, "jump_Å": 2.36, "neighbours_left_behind": 6, "other_atoms_that_moved_over_1_Å": ["Ti 3.0", "B 2.1", "B 1.4"], "band": [[0.0, 0.0], [0.1, 0.53], [0.1, 1.12], [0.3, 1.44], [0.2, 0.81], [0.9, 2.05], [2.3, 3.35], [2.6, 4.16], [2.6, 1.74], [2.4, -1.52], [2.4, -1.42]], "band's_warnings": ["neb_end_point"], "other_bands'_tops_eV": ["6.11", "6.99 (unfinished)", "8.30 (unfinished)"], "proposed_paths_that_gave_no_band": 1, "moved_with_spin": false, "rise_in_the_cell's_pressure_from_start_to_top_GPa": 2.26}}, {"cell": 1, "barrier_eV": {"r²SCAN": 3.54, "PBEsol": 3.64, "RPBE": 3.42}, "end_over_start_eV": {"r²SCAN": 3.34, "PBEsol": 3.36, "RPBE": 3.22}, "log10_of_the_hop's_rate_per_s": {"100 °C": {"r²SCAN": -34.9, "PBEsol": -36.3, "RPBE": -33.3, "spread": 3.0}, "400 °C": {"r²SCAN": -13.3, "PBEsol": -14.1, "RPBE": -12.5, "spread": 1.6}}, "in_r²SCAN": {"start's_distance_from_the_void_Å": 1.2, "at_the_start": {"neighbours": {"B": {"count": 3, "shortest_Å": 2.43, "mean_Å": 2.52}, "Ti": {"count": 7, "shortest_Å": 2.8, "mean_Å": 2.95}}, "charge_e": -0.03, "volume_Å³": 20.9, "moment_μB": 0.0, "atoms_near": "B -0.05 2.29 0.81; B -2.27 0.65 0.93; B 0.15 -2.55 -0.32; B 1.66 -1.93 -0.88; Ti -1.20 -0.64 2.45; Ti 0.92 2.34 -1.28; Ti -2.62 -0.25 -1.11; B -1.44 -2.18 -1.24; Ti 1.72 -1.88 1.43; Ti 0.19 0.04 -2.92; B 2.54 0.75 -1.35; B -1.41 1.92 1.79; Ti 2.52 1.27 0.98; B 2.86 -0.80 -0.49; B -0.98 1.79 -2.60; Ti -2.04 2.62 -0.23; B 0.86 2.44 2.37; B -0.09 -3.40 1.12"}, "host_atoms_displaced_over_1_Å_at_the_start": {"B": 7}, "estimated_change_at_a_relaxed_volume_eV": {"barrier": -0.31}, "at_the_top": {"neighbours": {"B": {"count": 5, "shortest_Å": 2.23, "mean_Å": 2.35}, "Ti": {"count": 5, "shortest_Å": 2.45, "mean_Å": 2.78}}, "charge_e": 0.32, "volume_Å³": 18.5, "moment_μB": 0.0}, "moving_most_across_the_top": "Ti, 2.4 Å from the guest", "at_the_end": {"neighbours": {"B": {"count": 5, "shortest_Å": 2.33, "mean_Å": 2.39}, "Ti": {"count": 5, "shortest_Å": 2.52, "mean_Å": 2.79}}, "charge_e": 0.34, "volume_Å³": 17.9, "moment_μB": 0.0}, "jump_Å": 2.16, "neighbours_left_behind": 5, "other_atoms_that_moved_over_1_Å": ["Ti 1.8"], "band": [[0.0, 0.0], [0.0, 0.11], [0.1, 0.24], [0.3, 0.88], [0.7, 1.93], [1.2, 3.14], [1.6, 3.37], [1.9, 3.42], [2.0, 3.35], [2.1, 3.22], [2.2, 3.17]], "other_bands'_tops_eV": ["6.83 (unfinished)"], "moved_with_spin": false, "rise_in_the_cell's_pressure_from_start_to_top_GPa": 1.85}}, {"cell": 2, "solution_energy_eV": {"PBEsol": 0.33, "RPBE": 0.98}, "barrier_eV": {"r²SCAN": 3.26, "PBEsol": 3.29, "RPBE": 3.11}, "top_over_the_element_eV": {"r²SCAN": 4.29, "PBEsol": 3.62, "RPBE": 4.09}, "end_over_start_eV": {"r²SCAN": 2.53, "PBEsol": 2.66, "RPBE": 2.47}, "log10_of_the_hop's_rate_per_s": {"100 °C": {"r²SCAN": -31.1, "PBEsol": -31.5, "RPBE": -29.1, "spread": 2.4}, "400 °C": {"r²SCAN": -11.3, "PBEsol": -11.5, "RPBE": -10.2, "spread": 1.3}}, "in_r²SCAN": {"start's_distance_from_the_void_Å": 1.1, "at_the_start": {"neighbours": {"B": {"count": 4, "shortest_Å": 2.42, "mean_Å": 2.54}, "Ti": {"count": 7, "shortest_Å": 2.65, "mean_Å": 2.96}}, "charge_e": 0.05, "volume_Å³": 19.8, "moment_μB": 0.0, "atoms_near": "B 2.30 0.08 0.75; B 1.27 0.27 2.13; B -1.36 0.14 -2.24; B 0.31 0.70 -2.53; Ti -2.25 -1.21 -0.69; B -0.41 0.43 2.71; Ti 1.30 2.44 0.60; B -0.90 2.63 0.71; Ti 2.43 0.05 -1.57; B -2.37 1.10 -1.24; B 0.93 2.15 -1.73; Ti 1.36 -2.60 0.20; Ti -2.64 1.18 1.14; Ti -0.07 -1.79 2.56; Ti 0.40 -2.05 -2.43; B -1.82 2.63 -0.64; B -0.20 3.17 -0.84; B 0.74 1.71 2.83; B -1.28 -3.03 0.94; B -0.86 -3.30 -0.74; B 3.32 -1.22 0.17"}, "host_atoms_displaced_over_1_Å_at_the_start": {"B": 4}, "rise_in_the_cell's_pressure_on_insertion_GPa": 1.22, "estimated_change_at_a_relaxed_volume_eV": {"solution_energy": -0.02, "barrier": -0.11}, "at_the_top": {"neighbours": {"B": {"count": 4, "shortest_Å": 2.14, "mean_Å": 2.35}, "Ti": {"count": 5, "shortest_Å": 2.63, "mean_Å": 2.79}}, "charge_e": 0.19, "volume_Å³": 18.6, "moment_μB": 0.0, "atoms_near": "B -1.37 -1.38 -0.89; B 0.52 1.91 1.14; B 2.06 -0.53 -1.25; B 1.80 1.06 -1.42; Ti 2.44 0.23 0.93; Ti -1.71 -1.09 1.73; B -1.76 1.99 0.49; Ti -0.23 0.16 -2.71; B 1.68 2.26 -0.22; B -0.29 -2.20 -1.85; Ti -0.33 2.71 -1.10; Ti -2.79 0.47 -0.99; B 0.71 1.08 2.72; B 1.36 -1.79 -2.10; B -2.95 0.88 1.22; B -2.90 -1.74 -0.36; B -0.55 3.20 1.10; Ti -1.48 1.66 2.73; B 0.54 -1.78 3.03; B 1.68 -0.45 3.11"}, "moving_most_across_the_top": "B, 2.7 Å from the guest", "at_the_end": {"neighbours": {"B": {"count": 4, "shortest_Å": 2.18, "mean_Å": 2.42}, "Ti": {"count": 6, "shortest_Å": 2.62, "mean_Å": 2.84}}, "charge_e": 0.0, "volume_Å³": 19.8, "moment_μB": 0.0}, "jump_Å": 2.64, "neighbours_left_behind": 9, "other_atoms_that_moved_over_1_Å": ["B 2.8", "B 1.7", "B 1.4", "B 1.1"], "band": [[0.0, 0.0], [0.1, 0.2], [0.1, 0.17], [0.1, 0.67], [0.1, 1.04], [0.1, 0.91], [0.8, 1.75], [1.9, 3.02], [2.5, 3.07], [2.5, 2.71], [2.6, 2.37]], "other_bands'_tops_eV": ["4.13", "3.63 (unfinished)", "4.54 (unfinished)"], "proposed_paths_that_gave_no_band": 1, "moved_with_spin": false, "rise_in_the_cell's_pressure_from_start_to_top_GPa": 1.72}}, {"cell": 2, "doubts": ["Some of these results are doubtful; see the notes after them."], "solution_energy_eV": {"r²SCAN": 0.92, "PBEsol": 0.46, "RPBE": 0.92}, "barrier_eV": {"r²SCAN": 2.28, "PBEsol": 2.15, "RPBE": 2.21}, "top_over_the_element_eV": {"r²SCAN": 3.2, "PBEsol": 2.61, "RPBE": 3.12}, "end_over_start_eV": {"r²SCAN": 1.73, "PBEsol": 1.73, "RPBE": 1.73}, "log10_of_the_hop's_rate_per_s": {"100 °C": {"r²SCAN": -17.9, "PBEsol": -16.1, "RPBE": -16.9, "spread": 1.8}, "400 °C": {"r²SCAN": -3.9, "PBEsol": -2.9, "RPBE": -3.4, "spread": 1.0}}, "host_settled_by_eV": {"r²SCAN": 0.67}, "in_r²SCAN": {"start's_distance_from_the_void_Å": 2.8, "at_the_start": {"neighbours": {"B": {"count": 5, "shortest_Å": 2.22, "mean_Å": 2.48}, "Ti": {"count": 6, "shortest_Å": 2.65, "mean_Å": 3.01}}, "charge_e": 0.55, "volume_Å³": 17.7, "moment_μB": 0.0}, "host_atoms_displaced_over_1_Å_at_the_start": {"B": 3}, "rise_in_the_cell's_pressure_on_insertion_GPa": 2.34, "estimated_change_at_a_relaxed_volume_eV": {"solution_energy": -0.16, "barrier": -0.01}, "at_the_top": {"neighbours": {"B": {"count": 4, "shortest_Å": 2.21, "mean_Å": 2.29}, "Ti": {"count": 3, "shortest_Å": 2.6, "mean_Å": 2.67}}, "charge_e": 0.51, "volume_Å³": 17.2, "moment_μB": 0.0}, "moving_most_across_the_top": "the guest", "at_the_end": {"neighbours": {"B": {"count": 4, "shortest_Å": 2.23, "mean_Å": 2.33}, "Ti": {"count": 5, "shortest_Å": 2.55, "mean_Å": 2.83}}, "charge_e": 0.47, "volume_Å³": 16.5, "moment_μB": 0.0}, "jump_Å": 2.63, "neighbours_left_behind": 7, "other_atoms_that_moved_over_1_Å": ["B 2.8", "B 1.3"], "band": [[0.0, 0.0], [0.1, 0.23], [0.1, 1.06], [0.1, 1.1], [0.2, 1.07], [0.5, 1.46], [1.1, 2.02], [1.7, 2.23], [2.4, 1.98], [2.6, 1.62], [2.6, 1.52]], "other_bands'_tops_eV": ["2.38", "5.30 (unfinished)"], "moved_with_spin": false, "rise_in_the_cell's_pressure_from_start_to_top_GPa": 0.08}, "notes_on_the_results": {"doubts": ["The host settled by 0.7 eV around this guest, so its cell is no longer quite the one that other guests met."]}}, {"cell": 3, "solution_energy_eV": {"r²SCAN": 2.03, "PBEsol": 2.14, "RPBE": 2.08}, "barrier_eV": {"r²SCAN": 3.3, "PBEsol": 2.89, "RPBE": 2.99}, "top_over_the_element_eV": {"r²SCAN": 5.33, "PBEsol": 5.02, "RPBE": 5.06}, "end_over_start_eV": {"r²SCAN": 2.98, "PBEsol": 2.63, "RPBE": 2.73}, "log10_of_the_hop's_rate_per_s": {"100 °C": {"r²SCAN": -31.6, "PBEsol": -26.1, "RPBE": -27.4, "spread": 5.5}, "400 °C": {"r²SCAN": -11.5, "PBEsol": -8.5, "RPBE": -9.2, "spread": 3.0}}, "in_r²SCAN": {"start's_distance_from_the_void_Å": 2.0, "at_the_start": {"neighbours": {"B": {"count": 4, "shortest_Å": 2.24, "mean_Å": 2.41}, "Ti": {"count": 7, "shortest_Å": 2.67, "mean_Å": 2.9}}, "charge_e": -0.17, "volume_Å³": 20.4, "moment_μB": 0.0, "atoms_near": "B 0.69 -1.37 1.63; B -0.94 1.79 -1.26; B 0.04 -1.84 -1.68; B -2.18 1.26 -0.13; Ti 1.42 1.05 2.00; Ti 1.18 0.06 -2.46; Ti -1.97 -0.42 -1.89; Ti -0.83 -2.64 0.44; Ti 1.22 2.45 -0.86; B 2.28 -1.27 1.57; Ti 3.12 0.32 -0.19; Ti 2.12 -2.53 -0.32; B -0.38 -1.96 2.69; B -1.98 -1.50 2.33; B -0.67 1.62 -2.93; Ti -3.20 0.17 1.59"}, "host_atoms_displaced_over_1_Å_at_the_start": {"B": 2, "Ti": 1}, "rise_in_the_cell's_pressure_on_insertion_GPa": 5.22, "estimated_change_at_a_relaxed_volume_eV": {"solution_energy": -0.45, "barrier": 0.02}, "at_the_top": {"neighbours": {"B": {"count": 4, "shortest_Å": 2.17, "mean_Å": 2.37}, "Ti": {"count": 8, "shortest_Å": 2.57, "mean_Å": 3.01}}, "charge_e": -0.07, "volume_Å³": 20.0, "moment_μB": 0.0, "atoms_near": "B 1.66 -1.39 -0.17; B -1.66 1.10 -0.90; B -0.27 1.46 -1.96; Ti 2.10 0.68 1.32; B 0.96 -1.77 1.71; Ti -2.54 -0.13 0.85; Ti -0.10 -2.81 -0.37; Ti -1.36 -0.80 -2.48; Ti -1.06 2.95 0.54; Ti 1.84 2.16 -1.45; B -0.45 2.09 2.50; Ti -0.08 -0.38 3.27; B 0.69 -2.16 -2.44; B -2.98 0.33 -1.47; B 0.91 2.69 1.78; B 2.84 -1.62 0.95; B -2.43 -2.38 0.37; Ti 1.70 -0.21 -2.96; B -0.22 3.12 -1.58"}, "moving_most_across_the_top": "B, 2.2 Å from the guest", "at_the_end": {"neighbours": {"B": {"count": 3, "shortest_Å": 2.15, "mean_Å": 2.41}, "Ti": {"count": 7, "shortest_Å": 2.51, "mean_Å": 2.91}}, "charge_e": -0.02, "volume_Å³": 19.4, "moment_μB": 0.0}, "jump_Å": 2.48, "neighbours_left_behind": 9, "other_atoms_that_moved_over_1_Å": ["B 2.1", "B 2.1", "B 1.8"], "band": [[0.0, 0.0], [0.0, 0.09], [0.1, 1.23], [0.1, 1.35], [0.5, 1.94], [1.0, 3.21], [1.3, 2.15], [1.4, 2.19], [1.5, 3.09], [1.8, 2.85], [2.5, 2.85]], "band's_warnings": ["neb_end_point"], "other_bands'_tops_eV": ["3.70", "3.69 (unfinished)", "4.45 (unfinished)", "5.84 (unfinished)", "5.85 (unfinished)"], "moved_with_spin": false, "rise_in_the_cell's_pressure_from_start_to_top_GPa": -0.13}}, {"cell": 3, "took_the_site_of_a_host_atom": "B", "solution_energy_eV": {"r²SCAN": 3.29, "PBEsol": 3.01, "RPBE": 3.15}, "barrier_eV": {"r²SCAN": 2.2, "PBEsol": 2.49, "RPBE": 2.15}, "top_over_the_element_eV": {"r²SCAN": 5.49, "PBEsol": 5.51, "RPBE": 5.3}, "end_over_start_eV": {"r²SCAN": 1.52, "PBEsol": 1.99, "RPBE": 1.56}, "log10_of_the_hop's_rate_per_s": {"100 °C": {"r²SCAN": -16.8, "PBEsol": -20.8, "RPBE": -16.2, "spread": 4.6}, "400 °C": {"r²SCAN": -3.3, "PBEsol": -5.5, "RPBE": -3.0, "spread": 2.5}}, "in_r²SCAN": {"start's_distance_from_the_void_Å": 1.2, "at_the_start": {"neighbours": {"B": {"count": 6, "shortest_Å": 2.39, "mean_Å": 2.48}, "Ti": {"count": 6, "shortest_Å": 2.53, "mean_Å": 2.9}}, "charge_e": 0.47, "volume_Å³": 16.1, "moment_μB": 0.0, "atoms_near": "B 1.92 1.40 0.23; B 2.28 -0.26 -0.70; B -1.16 2.19 -0.20; B 1.65 -1.84 -0.41; B -1.61 -1.27 1.46; Ti -2.44 -0.43 -0.54; B 1.04 1.60 1.77; Ti 1.85 -0.62 1.81; Ti 0.64 -1.09 -2.51; B -0.31 -1.50 2.42; Ti -0.76 0.68 2.73; B -0.26 1.05 -2.72; B -1.45 -0.11 -2.58; B -0.23 2.47 -1.69; B -0.48 2.55 1.59; Ti -0.89 -2.95 -0.36; B -2.77 1.86 -0.30; Ti 1.98 1.65 -2.17; B -2.84 -0.11 1.90; B -1.50 -1.81 -2.51; Ti 0.71 3.42 0.14; B 3.44 0.78 -0.05"}, "host_atoms_displaced_over_1_Å_at_the_start": {"B": 2}, "rise_in_the_cell's_pressure_on_insertion_GPa": 4.23, "estimated_change_at_a_relaxed_volume_eV": {"solution_energy": -0.3, "barrier": -0.5}, "at_the_top": {"neighbours": {"B": {"count": 4, "shortest_Å": 2.19, "mean_Å": 2.4}, "Ti": {"count": 4, "shortest_Å": 2.48, "mean_Å": 2.76}}, "charge_e": 0.22, "volume_Å³": 19.3, "moment_μB": 0.0, "atoms_near": "B -0.97 0.21 1.95; B -0.55 1.11 -1.88; Ti 1.43 -1.84 0.84; B -1.82 -0.90 -1.45; Ti -2.29 1.01 0.00; Ti 1.71 0.24 -1.97; B -0.51 -0.49 -2.55; B 0.48 -0.26 2.68; B 2.94 -0.48 -0.05; B 0.66 2.31 -2.21; B 3.07 1.14 -0.28; B -2.68 -0.23 1.94; Ti -2.82 -1.92 0.32; Ti 2.72 0.72 2.00; B 0.96 -2.94 -1.63; B -2.10 1.33 2.54"}, "moving_most_across_the_top": "the guest", "at_the_end": {"neighbours": {"B": {"count": 4, "shortest_Å": 2.12, "mean_Å": 2.31}, "Ti": {"count": 7, "shortest_Å": 2.59, "mean_Å": 2.94}}, "charge_e": 0.18, "volume_Å³": 18.3, "moment_μB": 0.0}, "jump_Å": 3.23, "neighbours_left_behind": 9, "other_atoms_that_moved_over_1_Å": ["Ti 1.5", "B 1.4"], "band": [[0.0, 0.0], [0.2, 0.46], [0.3, 0.53], [0.4, 1.12], [1.7, 2.29], [2.4, 2.19], [2.6, 2.13], [3.3, 1.65], [3.4, 1.26], [3.3, 1.7], [3.2, 1.55]], "band's_warnings": ["neb_end_point"], "other_bands'_tops_eV": ["2.77 (unfinished)", "2.98 (unfinished)", "3.80 (unfinished)", "4.54 (unfinished)"], "moved_with_spin": false, "rise_in_the_cell's_pressure_from_start_to_top_GPa": 2.71}}], "run_times": ["a search for paths on the learned potential PET-MAD-S 1.6 (121 atoms): 6,332 s on 16 vCPUs (AMD EPYC).", "r²SCAN relaxations and elastic bands in our DFT code, for a guest in a void, 20 runs (121 atoms): 10 to 105 s each on one H100.", "searches for saddles and their ends with a learned potential, and not DFT, 10 runs (121 atoms): 29 to 129 s each on one shared H100.", "a search for paths on the learned potential PET-MAD-S 1.6, 4 runs (121 atoms): 1,626 to 2,645 s each on 4 vCPUs (AMD EPYC, Intel Xeon).", "searches for lower electronic states, and single points in r²SCAN, PBEsol and RPBE, in our DFT code, 9 runs (120 to 121 atoms): 23 to 78 s each on one H100.", "r²SCAN relaxation of an element's crystal in our DFT code (2 atoms): 33 s on 8 vCPUs (AMD EPYC).", "PBEsol relaxation of an element's crystal in our DFT code (2 atoms): 26 s on 8 vCPUs (AMD EPYC).", "RPBE relaxation of an element's crystal in our DFT code (2 atoms): 28 s on 8 vCPUs (AMD EPYC).", "searches for lower electronic states, and single points in r²SCAN, PBEsol and RPBE, in our DFT code, 2 runs (120 atoms): 23 to 28 s each on one H200."]}